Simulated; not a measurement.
{"formula": "SrTi4(AsO4)6", "space_group": "R-3", "property": "spin–orbit splittings at the band edges", "method": {"name": "r²SCAN with spin–orbit coupling", "program": "dft", "known_error": "In our tests on 11 semiconductors with no atom heavier than tellurium, r²SCAN's split-off energies were typically 5% under the measured ones (in Carrier and Wei, arXiv:cond-mat/0403409), while its gaps are usually too narrow, and its spin splittings have had only one test against measurement (Sakano et al., arXiv:1205.3005)."}, "notes": ["The bands, and so the gap, were made self-consistent with spin–orbit coupling, with no atom moved.", "The crystal has an inversion, which with time reversal keeps every level twofold, so no band's spins are split.", "Coordinates of k are in the reciprocal axes of the conventional cell.", "The remaining notes are on the crystal's structure and ground state.", "In a wide-gap oxide of Ti, V, Nb, Ta, Mo or W, the gap in r²SCAN is typically 0 to 15% below the measured edge of absorption, by our tests."], "structure": {"cell": {"a": 8.558, "c": 23.295}, "sites": [["Sr", "3a", 0, 0, 0], ["Ti", "6c", 0, 0, 0.1465], ["Ti", "6c", 0, 0, 0.3551], ["As", "18f", 0.002, 0.2814, 0.748], ["O", "18f", 0.0138, 0.821, 0.1889], ["O", "18f", 0.0237, 0.1866, 0.0883], ["O", "18f", 0.087, 0.2161, 0.399], ["O", "18f", 0.0934, 0.2154, 0.6962]], "relaxed_in": "r²SCAN", "starting_structure": "a guess, made by putting other elements into another crystal's structure, and relaxing or resizing it with learned potentials"}, "values": {"r²SCAN_gap_without_the_coupling_eV": 3.56, "r²SCAN_gap_with_the_coupling_eV": 3.56, "valence_top_at": "near k = (0.04, 0.17, 0.5)", "conduction_bottom_at": "near k = (0.67, −0.4, 0.31)", "valence_spin_splitting_meV": 0, "valence_spin_splitting_coefficient_α_eV_Å": 0, "conduction_spin_splitting_meV": 0, "conduction_spin_splitting_coefficient_α_eV_Å": 0}, "ground_state": {"method": "r²SCAN", "program": "dft", "energy_above_hull_meV_per_atom": 0, "magnetic_order": "none"}, "notes_on_the_results": {"notes": ["Without the coupling, neither edge is a threefold level that lies clear of the other bands, so no split-off energy is given."]}, "run_times": {"this_property": ["r²SCAN+SOC single point with band energies (35 atoms, 25 k-points, with a search for the band edges over many further k-points): 39 s on 16 vCPUs (AMD EPYC)."]}}